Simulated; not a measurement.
{"formula": "In8Sb", "space_group": "I4/mmm", "property": "Bader charges", "method": {"name": "r²SCAN, with Bader's analysis of the density", "program": "our DFT code", "known_error": "In our tests on over 100 crystals, our DFT code's and VASP's mean charges of an element differed by 0.01 e in the median, and by about 0.3 e at most, in perchlorates, where our DFT code's match a calculation with all the electrons."}, "notes": ["A Bader charge is not an oxidation state: in a salt it's usually smaller, and in an alloy it also counts how the atoms share the space.", "Our own script averages the atoms' charges, and gives any maximum of the density on a bond between two like atoms of a non-metal or metalloid to those atoms.", "Electrons between the atoms, as in an electride, count as an atom's unless the density has a maximum there.", "The values leave out spin–orbit coupling."], "structure": {"cell": {"a": 9.422, "c": 5.456}, "sites": [["In", "8h", 0.3348, 0.3348, 0], ["In", "8i", 0.3328, 0, 0], ["Sb", "2a", 0, 0, 0]], "relaxed_in": "r²SCAN", "starting_structure": "a calculated one from the Alexandria database"}, "values": {"mean_charges_e": {"In": 0.06, "Sb": -0.49}, "mean_basin_volumes_Å3": {"In": 26.3, "Sb": 31.5}}, "ground_state": {"method": "r²SCAN", "program": "our DFT code", "energy_above_hull_meV_per_atom": 95, "magnetic_order": "none"}, "run_times": {"this_property": ["Our DFT code, r²SCAN single point with Bader charges (9 atoms, 360 k-points): 25 s on 4 vCPUs (AMD EPYC)."]}}